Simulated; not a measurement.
{"formula": "La2W2O9", "space_group": "P-1", "property": "point defect", "of": {"defect": "C on O's site", "site": ["O", "2i", 0.4873, 0.1542, 0.7233]}, "method": {"name": "HSE06 supercell at one k-point, with the atoms held where r²SCAN left them after a search in PBEsol, and corrected for its size", "program": "VASP 6.6.1, with our DFT code for the band gap and the permittivities, and pydefect 0.10.1 for the correction", "known_error": "Only two deep acceptors' levels were checked, which were 0.06 and 0.13 eV deeper than measured."}, "notes": ["In such a compound of W, HSE06's gap may be too wide as well as too narrow, and the levels' depths err with it.", "The remaining notes are on the crystal's structure and ground state.", "In a wide-gap oxide of Ti, V, Nb, Ta, Mo or W, the gap in r²SCAN is typically 0 to 15% below the measured edge of absorption, by our tests."], "caution": "Some of these results are doubtful; see the notes after them.", "values": {"host_band_gap_eV": 4.49, "stable_charges": [4, 2, 0, -2], "further_charges_may_be_stable": true, "transition_levels": [{"charges": "+4/+2", "above_valence_band_eV": 2.77, "below_conduction_band_eV": 1.72}, {"charges": "+2/0", "above_valence_band_eV": 3.16, "below_conduction_band_eV": 1.33}, {"charges": "0/-2", "above_valence_band_eV": 3.43, "below_conduction_band_eV": 1.06}]}, "structure": {"cell": {"a": 7.048, "b": 7.292, "c": 7.304, "alpha": 70.42, "beta": 83.41, "gamma": 84.98}, "sites": [["La", "2i", 0.124, 0.4123, 0.2708], ["La", "2i", 0.3427, 0.8486, 0.742], ["W", "2i", 0.2219, 0.9385, 0.2711], ["W", "2i", 0.3435, 0.3543, 0.7971], ["O", "2i", 0.0091, 0.0955, 0.2288], ["O", "2i", 0.1581, 0.7459, 0.4909], ["O", "2i", 0.1545, 0.354, 0.65], ["O", "2i", 0.1818, 0.5282, 0.9038], ["O", "2i", 0.2275, 0.8181, 0.0887], ["O", "2i", 0.3127, 0.0899, 0.4166], ["O", "2i", 0.3564, 0.1973, 0.0544], ["O", "2i", 0.4786, 0.4649, 0.292], ["O", "2i", 0.4873, 0.1542, 0.7233]], "relaxed_in": "r²SCAN", "starting_structure": "a measured one from the Crystallography Open Database"}, "ground_state": {"method": "r²SCAN", "program": "our DFT code", "energy_above_hull_meV_per_atom": 0, "magnetic_order": "none"}, "notes_on_the_results": {"notes": ["Charges from +4 to −2 were calculated, in a supercell of 78 atoms whose images lie 9.7 Å apart. There, at one mean-value k-point, away from Γ, VASP relaxed 21 defect structures with PBEsol, and then, with r²SCAN, the best at each charge that the defect held. A relaxation stops, often at its first step in the second functional, once it is predicted to gain under 4 meV more in the first or 8 meV in the second, and that gain is counted. One that runs out of steps may have up to 50 meV left. The size correction (after Kumagai and Oba) uses a static permittivity of 15 to 39 by axis. Of three sites it is on the one that is lowest at a charge of −2, by 0.14 and 0.70 eV in PBEsol. Its other charges were started only there, and on another site its levels may differ. Of the nine sites that O has, only three were calculated.", "VASP then ran HSE06 on seven of the defect's structures and on the perfect cell, with the atoms held. Those are the states that were stable in r²SCAN or might become so, and the hybrid hasn't tested any other charge. The valence-band top is the perfect cell's highest level, moved by r²SCAN's step from its k-point to the true top, and the gap of 4.5 eV is HSE06's by our DFT code. These values leave out spin–orbit coupling, which narrows the ground state's gap by 0.02 eV.", "As the Fermi level rises through the gap, the defect's charge goes from +4 to +2, then 0, then −2. (+4/+2) lies 2.77 eV above the valence-band top and 1.72 eV below the conduction-band bottom. It takes more than one electron at once (negative U), and there the charge +3 lies 0.45 eV higher. (+2/0) lies 3.16 eV above the valence-band top and 1.33 eV below the conduction-band bottom. It takes more than one electron at once (negative U), and there the charge +1 lies 0.33 eV higher. (0/−2) lies 3.43 eV above the valence-band top and 1.06 eV below the conduction-band bottom. It takes more than one electron at once (negative U), and there the charge −1 lies 0.53 eV higher.", "Counting from the valence-band top, the study from r²SCAN's energies, in the same gap, has (+4/+2) at 2.75 eV; (+2/0) at 3.02 eV; (0/−2) at 3.30 eV.", "At a charge of −2, it has 2 W at 1.83 to 1.99 Å and 1 La at 2.48 Å, where O had 2 W at 1.89 to 2.10 Å and 1 La at 2.49 Å. At a charge of 0, it has 1 O at 1.47 Å, 2 W at 1.93 to 2.17 Å and 1 La at 2.59 Å, where O had 2 W at 1.89 to 2.10 Å and 1 La at 2.49 Å, and lies 0.6 Å off the site. At a charge of +2, it has 2 O at 1.42 Å and 2 W at 2.04 to 2.14 Å, where O had 2 W at 1.89 to 2.10 Å and 1 La at 2.49 Å (of which 1 La is now 3.05 Å away), and lies 0.9 Å off the site, and one O atom has moved 1.0 Å towards the defect's site. At a charge of +4, it has 2 O at 1.30 Å, where O had 2 W at 1.89 to 2.10 Å and 1 La at 2.49 Å (of which 1 La is now 3.38 Å away and 2 W are now 2.26 to 3.44 Å away), and lies 1.8 Å off the site, and one O atom has moved 1.1 Å towards the defect's site.", "At a charge of +4, HSE06 leaves a force of 1.2 eV/Å, net of any in the perfect cell, on an atom, so that state might gain up to some tenths of an eV by relaxing.", "No charge more positive than +4 was calculated, though it may reach one, so a level may be missing. Only the nearest neighbours are listed, so longer bonds may be left out.", "Another form of this crystal is 4 meV per atom lower, so this one may be unstable to a distortion that this supercell can't hold."]}, "run_times": {"this_property": ["Our DFT code, r²SCAN single point (26 atoms, 36 k-points): 26 s on 4 vCPUs (Intel Xeon Platinum 8259CL).", "Our DFT code, HSE06 single point with band energies (26 atoms, 3×3×3 k-mesh, bands at 1 k-point): 2.2 min on 16 vCPUs (AMD EPYC).", "Our DFT code, r²SCAN single point with band energies (26 atoms, 60 k-points, bands at 4 k-points): 65 s on 4 vCPUs (Intel Xeon Platinum 8259CL).", "Our DFT code, r²SCAN DFPT Γ-point phonons, permittivity and Born charges with their ground state (26 atoms, 36 k-points, further k-points of its own for the field's response): 6 s on one H100 GPU.", "pydefect, finite-size charge corrections, 30 runs: 2 to 3 s each on 4 vCPUs, summing to 73 s.", "Its runs, timed or not, include those on the perfect crystal, and the semilocal search for the defect's structures."]}}